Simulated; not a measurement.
{"formula": "Ba2GeTe2Se2", "space_group": "P2_1/m", "property": "point defect", "of": {"defect": "La on Ba's site", "site": ["Ba", "2e", 0.219, 0.25, 0.0546]}, "method": {"name": "r²SCAN+rVV10 supercell at one k-point, searched from several starting structures in PBEsol, corrected for its size, and set against HSE06's band edges", "program": "VASP 6.6.1, with our DFT code for the band edges and the permittivity, and pydefect 0.10.1 for the correction"}, "notes": ["Charges from +1 to −1 were calculated, in a supercell of 56 atoms whose images lie 12.3 Å apart. There, at one mean-value k-point, away from Γ, VASP relaxed twelve defect structures with PBEsol, and then, with r²SCAN+rVV10, the best at each charge that the defect held. A relaxation stops, often at its first step in the second functional, once it is predicted to gain under 4 meV more in the first or 8 meV in the second, and that gain is counted. One that runs out of steps may have up to 50 meV left. The size correction (after Kumagai and Oba) uses a static permittivity of 11.3 to 14.1 by axis. Of two sites it is on the one that is lowest at a charge of +1, by 0.19 eV in PBEsol. Its other charges were started only there, and on another site its levels may differ.", "Where La has a partly filled d or f shell, its levels are less sure, since r²SCAN misplaces such a shell.", "This La has its usual valence at a charge of +1, so at −1 the last electrons may be trapped on the host's atoms beside it. Only the nearest neighbours are listed, so longer bonds may be left out.", "The remaining notes are on the crystal's structure and ground state.", "Without spin–orbit coupling, a narrow gap in r²SCAN+rVV10 of a compound of Sb, Te, Hg or Tl can be too wide as well as too narrow.", "With spin–orbit coupling a gap in r²SCAN+rVV10 is usually too narrow, so it needn't be nearer the real one than the gap without."], "caution": "Some of these results are doubtful; see the notes after them.", "values": {"host_band_gap_eV": 1.55, "stable_charges": null, "transition_levels": [{"charges": "+1/0", "above_valence_band_eV": null, "below_conduction_band_eV": null}], "formation_energy_with_fermi_level_at_valence_band_top_eV": {"+1": -0.37, "0": null}, "formation_energy_with_fermi_level_in_mid_gap_eV": 0.4, "growth_for_these_energies": {"favours_the_defect": "most", "chemical_potentials_from_elements_at_0_K_eV": {"La": -4.88, "Ba": -4.27}, "in_equilibrium_with": ["solid Ba₂Ge₂Te₅ from the Materials Project", "solid Ba₂GeTeSe₃ from our own calculations", "solid La₂Se₃ (structure by analogy)"]}}, "structure": {"cell": {"a": 7.429, "b": 7.211, "c": 9.296, "beta": 108.36}, "sites": [["Ba", "2e", 0.219, 0.25, 0.0546], ["Ba", "2e", 0.2292, 0.25, 0.5568], ["Ge", "2e", 0.7856, 0.25, 0.1989], ["Te", "2e", 0.6062, 0.25, 0.3955], ["Te", "2e", 0.6144, 0.25, 0.9112], ["Se", "4f", 0.0039, 0.0041, 0.7458]], "relaxed_in": "r²SCAN+rVV10", "starting_structure": "a calculated one from the Materials Project"}, "ground_state": {"method": "r²SCAN+rVV10", "program": "our DFT code", "energy_above_hull_meV_per_atom": 0, "magnetic_order": "none"}, "notes_on_the_results": {"notes": ["Aligned by the mean electrostatic potential, HSE06's valence-band top lies 0.24 eV below r²SCAN+rVV10's, and its conduction-band bottom 0.19 eV above r²SCAN+rVV10's, whose gap is 1.11 eV with the supercell's settings. These values leave out spin–orbit coupling, which narrows the ground state's gap by 0.11 eV. Unless it is said below, a deep level stays put while those edges move, so its depth changes by that edge's shift.", "The level (+1/0) isn't settled: at a charge of 0, the search for a trapped electron found only one that has at most a quarter of its orbital on any one atom, and whose depth this method can't give. Such a carrier can still be a small polaron that one atom shares with its neighbours. By r²SCAN or r²SCAN+rVV10, with the self-interaction taken out, most that we examined had over two thirds of their orbital on seven atoms. At a charge of −1 the electron has a wide orbital made of the band's own states, so that electron's energy is counted from the conduction-band bottom, and moves with it from r²SCAN to HSE06.", "At a charge of +1, it has 4 Se at 3.16 to 3.19 Å, 4 Te at 3.39 to 3.63 Å and 2 Ge at 3.77 to 4.00 Å, where Ba had 4 Se at 3.32 to 3.39 Å, 4 Te at 3.55 to 3.79 Å and 2 Ge at 3.86 to 4.00 Å. At a charge of −1, it has 4 Se at 3.09 to 3.21 Å, 4 Te at 3.40 to 3.65 Å and 2 Ge at 3.79 to 3.95 Å, where Ba had 4 Se at 3.32 to 3.39 Å, 4 Te at 3.55 to 3.79 Å and 2 Ge at 3.86 to 4.00 Å.", "These further numbers aren't settled. By r²SCAN+rVV10's own states, at +1 and −1, (+1/−1) lies 0.17 eV below the conduction-band bottom. A carrier in a wide orbital is counted from its band edge there, and moves with it from r²SCAN to HSE06. The energy of an electron in a wide orbital depends on the cell. At its one k-point, the perfect crystal's lowest empty level lies 0.11 eV above the conduction-band bottom. At a charge of 0 the search for a trapped electron found one that is bound by 0.44 eV, but only 23% of it lies on its leading atom. The distortion that traps the electron costs 0.52 eV, so that its light would peak at 0.60 eV.", "Whether a charge more negative than 0 is stable isn't known, since that turns on an energy that this method can't give.", "These numbers aren't settled, and are only for information. The charges that came out stable are +1 and −1. With the Fermi level at the valence-band top, the formation energy came out at 1.12 eV or less at a charge of 0 and 2.38 eV at −1. A bound isn't a run's energy, but that of the next charge with a weakly bound carrier added. Counted from the valence-band top, the runs put the level (+1/−1) at 1.38 eV.", "With the Fermi level less than 0.37 eV above the valence-band top its energy is below zero, so it would form until it had pushed the Fermi level back."], "on_the_method": {"known_error": "Twenty donors' levels were 0.15 eV from measured ones on average, but the seven deeper than 0.1 eV were 0.4 off and the worst 1.4; formation energies were 0.5 eV off for Schottky and Frenkel pairs, nearly all in halides, and a like calculation of neutral oxygen vacancies was 0.8 eV off."}}, "run_times": {"this_property": ["Our DFT code, r²SCAN single point (14 atoms, 24 k-points): 16 s on 4 vCPUs (AMD EPYC).", "Our DFT code, r²SCAN single point (14 atoms, 90 k-points): 15 s on 16 vCPUs (AMD EPYC).", "Our DFT code, r²SCAN single point with band energies (14 atoms, 24 k-points, bands at 75 k-points): 16 s on 16 vCPUs (AMD EPYC).", "Our DFT code, r²SCAN single point with band energies (14 atoms, 24 k-points, bands at 22 k-points): 26 s on 4 vCPUs (AMD EPYC).", "Our DFT code, HSE06 single point with band energies (14 atoms, 36 k-points, bands at 3 k-points): 3.2 min on 32 vCPUs (AMD EPYC).", "Our DFT code, r²SCAN single point with band energies (14 atoms, 40 k-points, bands at 4 k-points): 19 s on 4 vCPUs (AMD EPYC).", "Our DFT code, r²SCAN DFPT Γ-point phonons, permittivity and Born charges with their ground state (14 atoms, 60 k-points, further k-points of its own for the field's response): 3.7 min on 16 vCPUs (AMD EPYC).", "pydefect, finite-size charge corrections, 18 runs: 2 to 3 s each on 4 vCPUs (AMD EPYC), summing to 45 s.", "Its runs, timed or not, include those on the perfect crystal, and any on an element, but not those behind its hull of competing phases."]}}